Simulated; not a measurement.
{"formula": "CaRhZn2Ga", "space_group": "Imm2", "property": "relaxed structure and formation energy", "method": {"name": "r²SCAN", "program": "dft", "known_error": "On alloys and other crystals with few anions or none in our tests, it missed measured formation enthalpies by 0.05 eV per atom and volumes by 1.5% on average. Its competing phases and elements may have used any of our builds. Put on one zero, their energies agreed within 0.13 meV per atom in nine of ten, but about one magnetic run in fifty ended in another state."}, "notes": ["A learned potential took the relaxation's first steps, and DFT finished it. No distortion of lower symmetry was looked for, except any that an order of spins or orbitals brings, so the crystal may be unstable against one.", "The hull is built from a list of measured and predicted phases of these elements, in the same method. Most of those were relaxed by a learned potential and then loosely by DFT, which in a few left the potential's cell as it was.", "In our tests the cohesive energies of 22 transition metals missed by 0.4 eV per atom on average, and a compound carries its elements' errors in proportion.", "The states at the Fermi level are averaged over about 0.1 eV.", "A label such as Zn1 counts that element's sites, in the structure's order.", "The formation energy is relative to fcc Ca, fcc Rh, hcp Zn and α-Ga.", "Our list of phases has no other structure of this formula, so none was compared."], "values": {"formation_energy_eV_per_atom": -0.442, "energy_above_hull_meV_per_atom": 87, "cohesive_energy_eV_per_atom": 3.1, "band_gap_eV": 0.0, "states_at_fermi_level_per_eV_per_atom": 0.49, "unenhanced_sommerfeld_coefficient_mJ_per_K2_per_mol_of_atoms": 1.16, "density_g_per_cm3": 6.37, "volume_Å3_per_atom": 17.9, "magnetic_order": "none", "dimensions_of_bonding": 3, "is_polar": true, "nearest_neighbours_Å": {"Rh–Ga": 2.48, "Zn–Zn": 2.5, "Ca–Zn": 3.1}, "neighbours": {"Ca": "8 Zn (4 at 3.10, 2 at 3.38 and 2 at 3.48 Å), 4 Ga at 3.12 Å and 4 Rh (2 at 3.36 and 2 at 3.50 Å)", "Rh": "2 Ga at 2.48 Å, 6 Zn (2 at 2.55 and 4 at 2.84 Å) and 4 Ca (2 at 3.36 and 2 at 3.50 Å)", "Zn1": "2 Zn at 2.50 Å, 1 Ga at 2.55 Å, 2 Rh at 2.55 Å and 4 Ca at 3.10 Å", "Zn2": "2 Zn at 2.50 Å, 2 Ga at 2.53 Å, 4 Rh at 2.84 Å and 4 Ca (2 at 3.38 and 2 at 3.48 Å)", "Ga": "2 Rh at 2.48 Å, 3 Zn (2 at 2.53 and 1 at 2.55 Å) and 4 Ca at 3.12 Å"}, "shortest_distances_of_other_pairs_Å": {"Ca–Ca": 3.9, "Rh–Rh": 3.9, "Ga–Ga": 3.9}, "lowest_mixture_of_other_formulas": [{"formula": "CaZnGa", "space_group": "Imm2", "share_of_atoms": 0.3, "formation_energy_eV_per_atom": -0.49, "structure_is_from": "our own calculations"}, {"formula": "CaRh2Zn3", "space_group": "P6/mmm", "share_of_atoms": 0.3, "formation_energy_eV_per_atom": -0.538, "structure_is_by_analogy": true}, {"formula": "RhZn3", "space_group": "I4/mmm", "share_of_atoms": 0.2, "formation_energy_eV_per_atom": -0.386, "structure_is_from": "Alexandria"}, {"formula": "CaRhGa2", "space_group": "Pnma", "share_of_atoms": 0.2, "formation_energy_eV_per_atom": -0.718, "structure_is_from": "OQMD"}], "energy_above_that_mixture_meV_per_atom": 87}, "structure": {"cell": {"a": 3.895, "b": 4.122, "c": 11.147}, "sites": [["Ca", "2a", 0, 0, 0], ["Rh", "2b", 0, 0.5, 0.2541], ["Zn", "2a", 0, 0, 0.3887], ["Zn", "2b", 0, 0.5, 0.7483], ["Ga", "2a", 0, 0, 0.617]], "relaxed_in": "r²SCAN", "before_relaxation": {"source": "a calculated one from the Alexandria database", "space_group": "Imm2", "cell": {"a": 3.901, "b": 4.126, "c": 11.422}, "sites": [["Ca", "2a", 0, 0, 0], ["Rh", "2b", 0, 0.5, 0.2535], ["Zn", "2a", 0, 0, 0.3908], ["Zn", "2b", 0, 0.5, 0.7482], ["Ga", "2a", 0, 0, 0.6149]]}}, "notes_on_the_results": {"notes": ["No lower state came from starting with parallel or opposed spins."]}, "run_times": {"relaxation_and_ground_state": ["The learned potential PET-MAD, first guess at the structure, which DFT may not use (5 atoms): 12 s on 4 vCPUs (Intel Xeon).", "r²SCAN single point, 10 runs: from 7 s (5 atoms, 392 k-points, light settings) to 16 s (10 atoms, 196 k-points, spin-polarised, light settings) on 4 vCPUs (AMD EPYC), summing to 1.7 min.", "r²SCAN single point, 3 runs (10 atoms, spin-polarised, light settings): from 9 s (200 k-points) to 14 s (240 k-points) on 16 vCPUs, summing to 35 s.", "r²SCAN relaxation (5 atoms, 400 k-points, 6 steps): 16 s on 4 vCPUs (AMD EPYC).", "r²SCAN relaxation (5 atoms, 972 k-points, 6 steps): 13 s on 16 vCPUs (AMD EPYC).", "r²SCAN single point with band energies (5 atoms, 480 k-points, bands at 363 k-points): 18 s on 4 vCPUs (AMD EPYC).", "Together these used 23 vCPU-minutes."]}}